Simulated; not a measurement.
{"material": "amorphous Sb₁₆Ge₉Se₇₅", "nominal_atomic_percent": {"Ge": 9.0, "Sb": 16.0, "Se": 75.0}, "how_its_cells_were_made": "A learned potential (a NEP) cooled 6 melts of about 100 atoms (starting temperature 1200 K) at 0.7 K/ps, under 0.3 GPa, and another, PET-MAD, annealed them. VASP, in r²SCAN+rVV10 without spin, then relaxed each glass's atoms and volume at 0 K. The melts were cooled under a load, which was chosen to bring six trial glasses near their measured densities. So fast a quench leaves more disorder than a real glass has, and the composition may really crystallise or unmix.", "cell": "Number 6 of 6. One cell's values scatter about the glass's.", "atoms_in_the_cell": {"Ge": 9, "Sb": 16, "Se": 75}, "structure": {"method": "A learned potential's quench, last relaxed in r²SCAN+rVV10 by our DFT code.", "cubic_cell_side_angstrom": 14.483, "positions_angstrom": {"Ge": [[2.67, 7.56, 1.95], [0.61, 0.5, 4.31], [9.57, 11.65, 8.02], [2.96, 11.58, 8.73], [2.95, 12.94, 12.93], [5.96, 12.26, 7.35], [14.33, 6.73, 6.2], [12.96, 10.41, 13.75], [10.28, 12.02, 11.78]], "Sb": [[9.35, 6.84, 1.67], [5.59, 6.43, 3.5], [6.67, 6.38, 6.88], [3.32, 2.39, 9.78], [2.62, 5.66, 12.77], [4.14, 0.98, 0.08], [14.03, 2.45, 10.25], [12.85, 9.11, 8.0], [10.19, 11.69, 1.34], [10.48, 2.5, 8.61], [11.39, 5.19, 11.04], [12.23, 1.67, 2.91], [11.03, 10.98, 4.95], [12.84, 6.51, 0.21], [4.87, 13.33, 4.08], [0.11, 13.07, 1.37]], "Se": [[9.68, 9.61, 6.89], [12.08, 4.32, 3.08], [14.0, 7.15, 12.43], [14.23, 4.36, 5.94], [6.78, 1.46, 9.64], [4.06, 13.54, 7.94], [12.32, 2.88, 13.06], [9.44, 3.47, 10.74], [14.32, 12.78, 7.62], [4.97, 4.78, 11.75], [1.91, 1.8, 13.42], [14.05, 10.8, 6.36], [2.38, 1.44, 5.57], [9.01, 14.03, 11.67], [5.71, 4.39, 0.99], [3.35, 7.73, 14.19], [13.81, 4.06, 14.43], [2.96, 13.09, 0.83], [7.07, 7.62, 0.67], [12.18, 7.68, 5.93], [11.3, 11.87, 9.67], [2.8, 7.54, 10.92], [12.15, 0.79, 9.72], [4.98, 14.05, 12.51], [10.4, 13.13, 6.38], [4.52, 5.53, 5.75], [10.44, 6.22, 13.83], [3.13, 4.1, 0.86], [4.06, 1.33, 3.95], [0.68, 8.57, 2.82], [2.49, 5.29, 2.79], [8.58, 4.57, 7.22], [0.78, 11.94, 9.61], [12.93, 4.5, 9.04], [6.92, 8.18, 8.97], [5.32, 2.64, 8.14], [8.53, 0.7, 8.31], [7.15, 1.77, 2.77], [7.08, 9.99, 0.61], [8.95, 10.74, 3.39], [3.84, 6.24, 9.28], [7.48, 11.91, 9.16], [0.47, 7.55, 8.33], [13.0, 1.0, 5.32], [2.71, 10.72, 12.15], [1.16, 14.36, 12.23], [2.25, 4.53, 8.78], [10.32, 3.01, 14.48], [6.96, 13.41, 5.6], [8.21, 6.92, 10.36], [4.37, 8.68, 3.2], [1.16, 1.47, 8.46], [8.29, 4.51, 1.75], [8.24, 14.4, 13.84], [1.05, 12.7, 3.79], [12.2, 12.58, 13.11], [2.88, 10.18, 6.81], [12.9, 9.13, 11.75], [12.05, 12.82, 2.76], [11.94, 4.39, 5.4], [6.68, 14.03, 2.27], [7.07, 10.43, 12.81], [11.59, 9.5, 0.98], [4.37, 10.76, 10.47], [0.62, 10.59, 0.21], [8.91, 1.84, 4.47], [1.57, 7.7, 4.87], [10.35, 7.01, 9.36], [9.25, 9.91, 12.13], [10.08, 0.74, 0.59], [8.7, 4.15, 4.86], [5.86, 3.27, 13.39], [7.59, 7.57, 4.8], [5.24, 10.03, 6.72], [0.32, 1.57, 2.2]]}}, "density": {"method": "The volume that VASP's r²SCAN+rVV10 gave after the learned potential's quench.", "known_error": "It was about 4% under the measured density in 32 chalcogenide glasses and films.", "g_per_cm3": 4.66}, "thermal_conductivity": {"method": "Calculated by the harmonic theory of Allen and Feldman, in r²SCAN+rVV10 without spin, by our plane-wave PAW DFT code. That relaxed the cell's atoms again at its volume, to 0.003 eV/Å, and found its force constants by perturbation theory, at 300 eV and Γ. They were interpolated to 4×4×4 wavevectors. The long-ranged forces of the Born charges are left out in this cell, where the filled and empty levels at that k-point, which may be a defect's, lie within 0.5 eV, and the levels there are smeared by 0.05 eV. A mode's diffusivity sums its couplings to the others by the heat flux, and we gave that sum's delta function a Gaussian's standard deviation of 0.35 meV, which is four spacings of the lower half of the modes. The modes have Bose–Einstein statistics, and the structure is frozen at every temperature. Anharmonicity, the long free paths of sound waves, any electrons' heat and a film's interfaces are left out.", "known_error": "It usually reads low, and it failed its check on changes. For about 35 chalcogenide glasses and films at room temperature, it gave a median of about 0.75 of the measured value, and 0.6 to 1.15 for eight in ten. Most bulk selenides read about 0.7, as did Ge₂Sb₂Te₅, the best-measured film, while one laboratory's films and two Te-rich glasses mostly read high. It followed the changes among bulk Ge–Ga–Se glasses, but among like tellurides it did worse than assuming none. Other temperatures are unchecked, and many such glasses soften or crystallise below 600 K.", "cautions": ["Some of these results are doubtful; see the notes after them."], "at_300_k_w_per_m_k": 0.143, "along_x_y_and_z_at_300_k_w_per_m_k": [0.146, 0.13, 0.152], "by_temperature_w_per_m_k": {"100 K": 0.134, "150 K": 0.139, "200 K": 0.141, "250 K": 0.142, "300 K": 0.143, "400 K": 0.143, "500 K": 0.144, "600 K": 0.144}, "notes_on_the_results": {"cautions": ["In this cell, some interpolated modes away from Γ are imaginary, and are left out."]}}, "run_times": ["r²SCAN+rVV10 relaxation, perturbation theory and Allen–Feldman sums in our DFT code (100 atoms): 1,389 s on 16 vCPUs (AMD EPYC)."]}